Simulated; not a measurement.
{"formula": "Rb2Cu(H2P2O7)2·2H2O", "space_group": "P-1", "property": "surface energy and band edges", "of": {"face": "(0 0 1)", "termination": "O, with H at 0.14 Å beneath it as cut"}, "method": {"name": "r²SCAN on a slab, with HSE06 for the band edges that are marked so", "program": "dft", "known_error": "Magnets with a gap are untested, and on ten faces of other crystals ionisation energies were on average 0.8 eV too low in r²SCAN and 0.4 eV off in HSE06, and up to 1.7 and 1.1 too low."}, "notes": ["The slab was started in the crystal's magnetic order, and no other was tried at the face.", "The moments are sizes, for each element's outermost atoms, however deep those lie. Each is within a sphere whose radius is about 0.4 of its atom's shortest bond, so a change in that bond at the face changes the value by that alone.", "The cut breaks 7.8 Rb–O (2.95 to 3.51 Å) bonds per nm², besides 3.9 H···O (1.84 Å) hydrogen bonds, for the two new faces together.", "The slab's atoms weren't shaken in DFT, so any distortion that orders the orbitals at the face may have been missed. In our tests with a U on six faces whose ions have a choice of orbitals, shaking lowered two surface energies, by 12 and 23%.", "The slab is bare and stoichiometric. A learned potential (PET-OMat) chose its cut and starting positions, from which r²SCAN relaxed it, with its middle held. A reconstruction may have been missed.", "The remaining notes are on the crystal's structure and ground state.", "r²SCAN can choose the wrong magnetic order, or give one to a crystal that really has none."], "caution": "Some of these results are doubtful; see the notes after them.", "structure": {"cell": {"a": 6.887, "b": 7.458, "c": 7.827, "alpha": 83.72, "beta": 71.87, "gamma": 84.32}, "sites": [["Rb", "2i", 0.3906, 0.7738, 0.2205], ["Cu", "1a", 0, 0, 0], ["H", "2i", 0.1154, 0.3164, 0.7636], ["H", "2i", 0.132, 0.1864, 0.6157], ["H", "2i", 0.2477, 0.4557, 0.0287], ["H", "2i", 0.4457, 0.2298, 0.3952], ["P", "2i", 0.1734, 0.2302, 0.2334], ["P", "2i", 0.2472, 0.6885, 0.7577], ["O", "2i", 0.0552, 0.2133, 0.7385], ["O", "2i", 0.0659, 0.7284, 0.6657], ["O", "2i", 0.1969, 0.1136, 0.0815], ["O", "2i", 0.2312, 0.8286, 0.887], ["O", "2i", 0.2391, 0.4956, 0.8388], ["O", "2i", 0.2648, 0.4162, 0.1536], ["O", "2i", 0.264, 0.1497, 0.3781], ["O", "2i", 0.435, 0.7122, 0.5854]], "relaxed_in": "r²SCAN", "starting_structure": "a calculated one from the Materials Project", "slab": {"atoms": 93, "thickness_A": 22.2, "surface_cell": {"a": 6.89, "b": 7.46, "gamma": 84.3}}}, "values": {"surface_energy_J_per_m2": 0.15, "ionisation_energy_eV": 6.15, "electron_affinity_eV": 4.68, "ionisation_energy_hse06_eV": 7.96, "electron_affinity_hse06_eV": 3.39, "gap_at_face_eV": 1.47, "tensile_surface_stress_averaged_over_directions_N_per_m": 0.2, "outer_atoms_move_out_from_slab_middle_A": {"O": -0.02}, "moment_within_spheres_of_topmost_atoms_μB": {"Cu": 0.75}, "their_moment_within_spheres_in_the_crystal_μB": {"Cu": 0.76}}, "ground_state": {"method": "r²SCAN", "program": "dft", "energy_above_hull_meV_per_atom": 5, "magnetic_order": "ferromagnetic", "kind_of_order_is_decided_in_this_method": false}, "notes_on_the_results": {"notes": ["The face is weakly bound and r²SCAN lacks long-range dispersion forces, so its surface energy may be too low.", "The remaining notes are on the crystal's structure and ground state.", "The magnetic order is undecided, since the lowest states are too close to rank with confidence.", "Without a U, the gap in r²SCAN of a compound with moments on an open d shell can be several times too narrow."]}, "run_times": {"this_property": ["The learned potential PET-OMat, first guess at the structure, which DFT may not use (31 atoms): 13 s on 4 vCPUs (Intel Xeon).", "The learned potential PET-OMat, screening and relaxations of candidate slabs, 4 runs: from 2.9 min (at most 96 atoms, 1 face) to 14 min (at most 96 atoms, 13 faces) on 16 vCPUs (Intel Xeon), summing to 27 min.", "r²SCAN relaxation in a fixed cell, 6 runs (9 k-points, spin-polarised, cell with vacuum): from 80 s (93 atoms, 11 steps) to 4.6 min (93 atoms, 9 steps) on 16 vCPUs, summing to 15 min.", "r²SCAN single point, 12 runs (spin-polarised): from 13 s (31 atoms, 36 k-points) to 61 s (93 atoms, 9 k-points, cell with vacuum) on 16 vCPUs (Intel Xeon), summing to 7.1 min.", "r²SCAN single point with band energies, 4 runs (spin-polarised): from 9 s (31 atoms, 3×3×3 k-mesh, bands at 1 k-point) to 1.8 min (93 atoms, 9 k-points, bands at 20 k-points, cell with vacuum) on 16 vCPUs, summing to 4.5 min.", "HSE06 single point with band energies (31 atoms, 3×3×3 k-mesh, bands at 3 k-points, spin-polarised): 61 s on 16 vCPUs (Intel Xeon).", "HSE06 single point, 3 runs (62 atoms, 4 k-points, spin-polarised, cell with vacuum): 2.0 to 2.6 min each on 16 vCPUs (Intel Xeon), summing to 7.0 min.", "Together these used 16 vCPU-hours.", "These runs were for 3 cuts of its faces together."]}}